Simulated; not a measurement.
{"step": "SiCl3I* → SiCl2I* + Cl*", "face": "NbSi₂(10-12)", "about": "Part of a network of reactions for the thermal atomic layer deposition of NbSi2 on itself. The slab was cut from the crystal at rev-vdW-DF2's lattice (a = 4.810, c = 6.607 Å), and is 7.6 Å thick, with its lowest 52% of atoms held and Si outermost. In rev-vdW-DF2 it had the lowest surface energy, by only 1 to 3%, of 24 endings of 6 low-index faces that aren't polar, each in its smallest cell, at chemical potentials midway between those of the film's equilibria with its two neighbouring solids. In rev-vdW-DF2's tests of this slab with Cl, CO and an adatom, a finer k-mesh than the energies' moved an energy of adsorption by up to 0.006 eV (0.5%), a wider cell (where the site was the same) by 0.01 eV (1.0%), and more held layers by 0.03 eV (2.5%), where the percentages are of those energies' mean size.", "method": "Plane-wave PAW DFT in our DFT code. rev-vdW-DF2 made the structures and vibrations, from starts that learned potentials proposed, and r²SCAN+rVV10, optB88-vdW and RPBE are single points on those structures. optB88-vdW is close kin to rev-vdW-DF2, so their agreement shows little, and RPBE has no dispersion, so it binds large fragments too weakly. A star marks what is adsorbed. Each fragment is alone in its cell on a clean face, where a film that grows is crowded and rough. Energies are electronic, with no zero-point energy unless they say so. The slab is Nb27Si60, with its lowest 45 atoms held, in a cell of 1.53 nm² by 27.5 Å, with a dipole correction. Its k-mesh is 2×2 shifted for structures and 3×3 shifted for energies, which are extrapolated from a Gaussian smearing of 0.2 eV. Each energy had a search for lower electronic states. rev-vdW-DF2's also tested for a magnet, and the other methods have spin only where it found one. Wavenumbers are with the slab held still, so by the reduced mass the stretch of a bond to one of its atoms is too low, by up to about half where that atom is much the lighter. Reactants and products are each at their lowest found, and apart, from runs that aren't among those timed here. For a metal complex that any cycle doses, a whole silane, H2, O2, O3 and N2O, that is only among the forms in which it lands from the gas. Free molecules and solids were relaxed in rev-vdW-DF2 too, in cells and meshes of their own, and each method has one cutoff for them and the slab. Atoms count as bonded within 1.22 times the sum of their covalent radii plus 0.1 Å, and hollows of different stacking aren't told apart.", "search": "The learned potential PET-MAD began 36 scans and 80 guesses with the bonds half made, and refined the lowest. Another learned potential climbed from 32 copies of the lowest tops. DFT tried 4 of the lowest paths, and a lower one may exist. Moves between sites and conformers are taken to be faster than the step. One calculator jumped between all these structures, which is the likely cause of any warning on its trajectory's energy.", "known_errors": ["Against 15 barriers of small molecules on Ru, Rh, Ir and NiAl, derived from measurements (three are those of functionals that match molecular beams, one of them RPBE), the mean absolute error was 0.41 eV (46% of the mean size) in rev-vdW-DF2, 0.50 (55%) in r²SCAN+rVV10, 0.35 (39%) in optB88-vdW and 0.16 (18%) in RPBE. On average rev-vdW-DF2 put the 7 from the gas 0.56 eV (77%) too low, the 5 splittings on the surface 0.29 eV (31%) too low and the 3 recombinations 0.28 eV (22%) too high. In rev-vdW-DF2, 29 differences between them of over 0.2 eV (0.87 on average) were 58% off, and 86% had the right sign. So rev-vdW-DF2 missed our pass mark (0.2 eV and 25%, with differences under 50% off and 85% right in sign). RPBE met it. Trends between faces are barely tested. No measured case had a halogen, a precursor or a large ligand, or was on Mo or a silicide.", "A random 162 steps were searched again on PET-MAD alone, about three times as hard and from another seed. In rev-vdW-DF2 its top was over 0.1 eV lower (about 14% of a typical barrier) in 24, and that much higher in 11. Only 10 of the lower ones were converged saddles that lead to the products, and those were at most 0.5 eV lower.", "As a test of the program alone, VASP made r²SCAN+rVV10 single points on the same structures for 1099 steps of smaller fragments without spin. Its barriers differed from our DFT code's by a mean 0.004 eV (0.6% of their mean size), and by at most 0.03."], "outcome": "The top is a saddle that was converged on DFT's forces, with a negative curvature along its mode. DFT relaxations from its two sides gave the structures before and after it. Those could stop at 0.05 eV/Å, so either may be a shelf and no true minimum.", "top_above_the_reactants_eV": {"rev-vdW-DF2": 0.5, "r²SCAN+rVV10": 0.72, "optB88-vdW": 0.49, "RPBE": 0.67, "range": "0.23 eV, 39% of their mean size (0.23 eV without RPBE)"}, "top_above_the_free_molecule_eV": {"rev-vdW-DF2": -0.07, "r²SCAN+rVV10": 0.17, "optB88-vdW": -0.13, "RPBE": 0.94, "range": "1.07 eV, 327% of their mean size (0.30 eV without RPBE)", "signs": "differ"}, "reaction_energy_eV": {"rev-vdW-DF2": -1.4, "r²SCAN+rVV10": -1.35, "optB88-vdW": -1.31, "RPBE": -0.92, "range": "0.48 eV, 39% of their mean size (0.09 eV without RPBE)", "signs": "agree"}, "rates": {"about": "By transition-state theory, at kT/h over the highest in free energy of the top and the two sides, with no tunnelling, diffusion or count of equivalent paths. Where two fragments meet, a constant is per site, and is to be multiplied by both coverages. The adsorbate's atoms vibrate harmonically on a rigid slab, with imaginary modes and those under 50 cm⁻¹ raised to that, which understates the entropy of what is loosely bound.", "°C": [200, 300, 400], "forward": {"rev-vdW-DF2_zero_point_change_to_the_top_eV": -0.04, "rev-vdW-DF2_prefactor_over_the_top_at_300_°C_per_s": "8.6e+12", "log10_rate_constant_per_s": {"rev-vdW-DF2": [8.0, 8.9, 9.5], "r²SCAN+rVV10": [5.6, 6.9, 7.8], "optB88-vdW": [8.1, 9.0, 9.6], "RPBE": [6.2, 7.4, 8.3], "range": [2.5, 2.1, 1.8], "range_without_RPBE": [2.5, 2.1, 1.8]}}, "backward": {"rev-vdW-DF2_zero_point_change_to_the_top_eV": -0.02, "rev-vdW-DF2_prefactor_over_the_top_at_300_°C_per_s": "1.6e+13", "log10_rate_constant_per_s": {"rev-vdW-DF2": [-6.9, -3.4, -0.9], "r²SCAN+rVV10": [-8.8, -4.9, -2.2], "optB88-vdW": [-5.8, -2.5, -0.1], "RPBE": [-3.5, -0.6, 1.5], "range": [5.3, 4.3, 3.7], "range_without_RPBE": [3.0, 2.4, 2.1]}}, "from_the_gas": {"about": "Of an ideal gas that is trapped at every collision, and then either leaves or takes this step, on 15 sites a nm².", "collisions_per_site_and_s_at_10_Pa": [5000.0, 4500.0, 4200.0], "log10_chance_per_collision": {"rev-vdW-DF2": [-3.2, -3.1, -3.1], "r²SCAN+rVV10": [-5.7, -5.2, -4.8], "optB88-vdW": [-2.5, -2.6, -2.6], "RPBE": [-13.9, -12.0, -10.6], "range": [11.4, 9.4, 8.0], "range_without_RPBE": [3.2, 2.6, 2.2]}}}, "in_rev-vdW-DF2": {"apart": {"SiCl3I*": "I to 1 Nb", "Cl*": "Cl to 1 Nb and 1 Si", "SiCl2I*": "Si to 1 Nb; I to 1 Nb and 1 Si"}, "along_the_path": {"before": {"eV_against_the_top_on_the_structures_mesh": -0.36, "parting_Cl1–Si2_Å": 2.05, "bonded": "I to 1 Nb"}, "top": {"eV_against_the_top_on_the_structures_mesh": 0.0, "parting_Cl1–Si2_Å": 2.24, "bonded": "Cl to 1 Si; I to 1 Nb and 1 Si"}, "after": {"eV_against_the_top_on_the_structures_mesh": -0.43, "parting_Cl1–Si2_Å": 3.1, "bonded": "Cl to 1 Nb and 1 Si; I to 1 Nb and 1 Si"}}, "at_the_top": {"bonds_to_the_slab_Å": {"Cl1–Si(s)": [2.61], "I5–Si(s)": [2.72], "I5–Nb(s)": [2.99]}, "own_bonds_Å": {"Cl1–Si2": 2.24, "Si2–Cl3": 2.09, "Si2–Cl4": 2.1, "Si2–I5": 2.93}, "bader_charge_e": -0.57, "bader_charges_e": {"Cl1": -0.68, "Si2": 1.78, "Cl3": -0.71, "Cl4": -0.73, "I5": -0.24}, "work_function_eV": {"clean": 4.98, "with_it": 5.27}, "d_band_centre_of_the_bonded_atoms_when_clean_eV": 0.61, "largest_move_of_a_slab_atom_Å": 0.15, "wavenumbers_cm-1": "67i 17 29 34 45 60 71 86 98 131 147 204 302 457 500", "structure_Å": "Cl1 0.00 0.00 2.05; Si2 1.68 0.51 3.44; Cl3 0.67 0.65 5.26; Cl4 2.75 -1.30 3.49; I5 2.99 2.43 1.65; Si(s) 0.68 0.21 -0.47; Nb(s) 3.08 1.29 -1.12; Si(s) 3.99 3.87 -0.43"}}, "notes": ["SiCl3I* is taken as it lands from the gas, with no full bond from its Si to the slab. A form with one may be much lower, and may be the one in which it lands on another face.", "Past the top further bonds part, to give SiCl2* + Cl* + I*, so the path doesn't end at the equation's products, and any backward rate follows only from detailed balance.", "In RPBE the reactant lies above the free molecule at this structure, so that method's rates here mean little."], "run_times": ["a search for a fragment's poses with the learned potential PET-MAD (92 atoms): 563 s on 16 vCPUs (AMD EPYC).", "a search for a step's saddles with the learned potential PET-MAD (92 atoms): 3,667 s on 16 vCPUs (AMD EPYC).", "rev-vdW-DF2 search for a saddle and its ends in our DFT code, with the learned potential PET-MAD choosing the steps, 2 runs (92 atoms): 759 to 860 s each on 16 vCPUs (AMD EPYC).", "rev-vdW-DF2 relaxation of a slab in our DFT code (87 atoms): 33 s on 16 vCPUs (AMD EPYC).", "rev-vdW-DF2 single point on a slab in our DFT code, with a search for lower electronic states, 3 runs (87 to 92 atoms): 26 to 355 s each on 16 vCPUs (AMD EPYC).", "r²SCAN+rVV10 single point on a slab in our DFT code, with a search for lower electronic states, 2 runs (87 to 92 atoms): 167 to 182 s each on 16 vCPUs (AMD EPYC).", "optB88-vdW single point on a slab in our DFT code, with a search for lower electronic states, 2 runs (87 to 92 atoms): 63 s each on 16 vCPUs (AMD EPYC).", "RPBE single point on a slab in our DFT code, with a search for lower electronic states, 2 runs (87 to 92 atoms): 36 to 49 s each on 16 vCPUs (AMD EPYC).", "searches for saddles and their ends with a learned potential, and not DFT (92 atoms): 19 s on one shared H100.", "rev-vdW-DF2 force constants of an adsorbate by finite differences in our DFT code (92 atoms): 515 s on 16 vCPUs (AMD EPYC)."]}